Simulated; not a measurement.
{"film": "amorphous In–Ga–Zn oxide (In:Ga:Zn = 1:1:2)", "defect": "none", "method": "Plane-wave PAW DFT in VASP 6.6.1, with the potentials In_d, Ga_d_GW, Zn, O and H, at 450 eV, in a periodic amorphous cell of about 72 metal atoms, made self-consistent at the one k-point (¼, ¼, ¼). Each run begins with a rough one in PBEsol, which in a charged cell gives a BRMIX warning, as it starts from neutral atoms. Every run is a single point at a structure that r²SCAN relaxed in our DFT code, in a cell that a learned potential had quenched. r²SCAN and LAK are meta-GGAs, and HSE06 is a screened hybrid. A quadrupole coupling, as NMR sees it, is C_Q = eQV_zz/h, where V_zz is the largest principal value in size of the electric field gradient at the nucleus, with the atoms at rest and no spin. η is that tensor's asymmetry, from 0 to 1, and near 1 the sign of C_Q means little. Q is 2.85783 for ²H, −25.58 for ¹⁷O, 772 for ¹¹⁵In, 107 for ⁷¹Ga and 122 for ⁶⁷Zn, in mb (Pyykkö, Mol. Phys. 116, 1328, 2018), the last good to 8%. The cores are frozen, so their polarisation is left out. Semicore r²SCAN frees the s and p shells under the metals' d shells, with their _sv_GW potentials at 520 eV. In, Ga and Zn count as bonded to O within 2.65, 2.35 and 2.5 Å, and to H within 2.45, 2.2 and 2.25, and H to O within 1.3.", "film's_making": "The film is modelled by 8 cubic, periodic and stoichiometric cells of 162 atoms, with no surface and no hydrogen of their own. A learned potential cooled each from a melt, at 30 K/ps from 1,900 to 700 K, at no pressure. Most compositions were cooled more slowly, but those like this one then tend to crystallise. r²SCAN relaxed the cells to zero pressure, though a cube keeps a shear stress of about 1 GPa, and aged them: it put a vacancy (neutral, and +2) or a proton at each O, or a hydride beside each metal atom, relaxed, undid that and relaxed again, and kept any form that was over 0.04 eV lower with no O–O or metal–metal bond. A wider search can still find lower ones. A sputtered or ALD film isn't made so, and its structure may differ.", "known_errors": "Against PySCF's r²SCAN with all electrons in 11 small molecules, the gradients at In, Ga and Zn were on average 10 to 12% too small with the usual potentials, and 2 to 4% with semicore ones, which free the next s and p shells. With either they were about 4% too small at O, and 3% too large at H. In four cells of amorphous InGaZnO₄, semicore potentials raised In's by 10%, Ga's by 9% and Zn's by 4%. No value here is corrected for that. In five defects' cells with the usual potentials, a cutoff of 600 eV or four k-points moved an element's in r²SCAN by under 1% on average. No larger cell was tried, and no second code has repeated a film.", "lab_check": "Against seven measured couplings of Zn, Ga and O in crystalline oxides and hydroxides, r²SCAN's median miss was 20%, which misses our bar of 15%, LAK's 20% and HSE06's 18%. r²SCAN's were 20 to 26% too small at three Ga, 43% at the one Zn, and up to 17% too large at three O. With semicore potentials, which we tried afterwards, its median miss was 18%. We found none at In or H, or in a film.", "series": "Quadrupole couplings: perfect cells of amorphous In–Ga–Zn oxide (In:Ga:Zn = 1:1:2)", "cell": {"name": "cell 7", "atoms": "In18 Ga18 Zn36 O90", "side_Å": 12.91, "film's_density_g/cm³": 5.67}, "¹¹⁵In": {"columns": "the atom (and its neighbours), its shortest and longest bonds in Å, C_Q in MHz in r²SCAN, LAK, HSE06 and semicore r²SCAN, and η in r²SCAN", "rows": ["0 (6 O) 2.14 2.58 234 230 247 266 0.65", "1 (6 O) 2.07 2.28 170 169 179 188 0.68", "2 (5 O) 2.06 2.30 323 319 342 362 0.51", "3 (5 O) 2.07 2.20 129 126 137 152 0.84", "4 (5 O) 2.06 2.34 -199 -198 -210 -215 0.96", "5 (6 O) 2.11 2.30 99 98 104 -110 0.98", "6 (5 O) 2.07 2.28 282 278 297 319 0.87", "7 (6 O) 2.10 2.47 248 243 258 280 0.36", "8 (6 O) 2.11 2.39 -131 -131 -136 -135 0.78", "9 (4 O) 2.02 2.14 224 222 237 244 0.84", "10 (6 O) 2.07 2.39 -279 -276 -295 -298 0.82", "11 (5 O) 2.07 2.33 146 145 156 154 0.57", "12 (6 O) 2.07 2.44 247 243 258 265 0.20", "13 (5 O) 2.10 2.16 194 191 208 217 0.66", "14 (6 O) 2.05 2.26 190 189 198 202 0.56", "15 (6 O) 2.13 2.42 147 148 155 166 0.52", "16 (6 O) 2.11 2.32 197 195 208 208 0.25", "17 (6 O) 2.10 2.54 -246 -244 -259 -261 0.26"], "mean_size_of_C_Q_MHz": {"all": {"r²SCAN": 205, "LAK": 202, "HSE06": 216, "semicore r²SCAN": 225}, "the 6 with 5 O": {"r²SCAN": 212, "LAK": 209, "HSE06": 225, "semicore r²SCAN": 237}, "the 11 with 6 O": {"r²SCAN": 199, "LAK": 197, "HSE06": 209, "semicore r²SCAN": 216}}}, "⁷¹Ga": {"columns": "the atom (and its neighbours), its shortest and longest bonds in Å, C_Q in MHz in r²SCAN, LAK, HSE06 and semicore r²SCAN, and η in r²SCAN", "rows": ["18 (4 O) 1.82 1.87 -7.1 -7.0 -7.3 -7.7 0.80", "19 (4 O) 1.85 1.87 -6.6 -6.3 -6.6 -7.2 0.40", "20 (4 O) 1.82 1.86 20.7 20.5 21.3 22.3 0.72", "21 (4 O) 1.80 1.96 22.1 22.1 23.0 23.9 0.67", "22 (4 O) 1.82 1.88 18.0 18.0 18.8 19.4 0.33", "23 (4 O) 1.82 1.94 21.1 21.0 22.0 22.7 0.64", "24 (4 O) 1.85 1.91 11.2 11.2 11.7 11.9 0.88", "25 (4 O) 1.79 2.00 27.4 27.4 28.9 29.6 0.48", "26 (4 O) 1.80 1.90 13.7 13.8 14.5 15.1 0.90", "27 (4 O) 1.81 1.87 18.9 18.9 19.3 21.1 0.42", "28 (4 O) 1.81 1.86 9.7 9.6 10.0 11.0 0.88", "29 (4 O) 1.79 1.92 27.1 27.0 28.0 29.2 0.87", "30 (4 O) 1.82 1.90 -10.6 10.6 11.2 -11.6 0.99", "31 (4 O) 1.80 1.91 -18.7 -18.7 -19.6 -20.5 0.96", "32 (5 O) 1.88 2.02 19.8 20.2 20.5 21.7 0.47", "33 (4 O) 1.82 1.86 -14.7 -14.5 -15.2 -15.5 0.33", "34 (4 O) 1.82 1.86 -9.9 -9.8 -10.3 -10.5 0.68", "35 (4 O) 1.81 1.88 -7.7 -7.8 -8.1 -8.5 0.07"], "mean_size_of_C_Q_MHz": {"all": {"r²SCAN": 15.8, "LAK": 15.8, "HSE06": 16.5, "semicore r²SCAN": 17.2}, "the 17 with 4 O": {"r²SCAN": 15.6, "LAK": 15.5, "HSE06": 16.2, "semicore r²SCAN": 16.9}}}, "⁶⁷Zn": {"columns": "the atom (and its neighbours), its shortest and longest bonds in Å, C_Q in MHz in r²SCAN, LAK, HSE06 and semicore r²SCAN, and η in r²SCAN", "rows": ["36 (4 O) 1.93 2.06 15.7 15.8 16.0 16.2 0.38", "37 (4 O) 1.95 2.05 21.1 21.7 21.6 22.5 0.73", "38 (4 O) 1.83 2.34 42.0 42.4 42.9 42.9 0.82", "39 (4 O) 1.94 2.20 29.8 30.4 30.3 31.4 0.32", "40 (4 O) 1.94 2.14 -22.3 -22.6 -23.2 -23.2 0.29", "41 (4 O) 1.91 2.27 -27.8 -28.3 -29.0 -29.3 0.83", "42 (4 O) 1.91 2.06 19.8 20.1 20.1 21.0 0.91", "43 (4 O) 1.90 2.05 20.2 20.6 20.6 20.4 0.55", "44 (4 O) 1.88 2.12 24.7 25.2 25.4 25.5 0.84", "45 (4 O) 1.89 2.09 30.3 30.8 30.6 30.7 0.22", "46 (4 O) 1.91 2.06 31.1 31.7 31.3 32.3 0.34", "47 (5 O) 1.97 2.45 17.0 17.3 17.4 18.0 0.80", "48 (4 O) 1.87 2.09 -22.2 -22.3 -23.1 -23.0 0.64", "49 (4 O) 1.94 1.98 7.0 7.0 7.1 6.7 0.42", "50 (4 O) 1.94 2.08 34.0 34.7 34.4 35.6 0.81", "51 (4 O) 1.90 2.11 27.9 28.5 28.3 28.6 0.04", "52 (4 O) 1.88 2.07 21.5 21.7 22.0 22.1 0.79", "53 (4 O) 1.91 2.03 34.9 35.6 35.1 36.8 0.40", "54 (4 O) 1.93 2.04 -9.7 -9.7 -10.0 -9.7 0.86", "55 (4 O) 1.87 2.01 -23.1 -23.2 -24.3 -23.4 0.52", "56 (4 O) 1.94 2.03 10.1 10.1 10.1 11.5 0.84", "57 (4 O) 1.94 2.14 24.8 25.4 25.3 25.9 0.41", "58 (5 O) 1.97 2.18 18.8 19.1 19.0 19.8 0.58", "59 (4 O) 1.90 2.01 13.1 13.2 13.3 13.6 0.59", "60 (4 O) 1.90 2.10 -20.7 -20.9 -21.3 -20.5 0.61", "61 (4 O) 1.96 2.03 14.8 15.2 15.0 15.6 0.83", "62 (3 O) 1.87 1.99 49.6 50.4 50.4 51.6 0.61", "63 (4 O) 1.86 2.09 -29.3 -29.5 -31.0 -29.9 0.57", "64 (4 O) 1.92 2.10 19.2 19.7 19.7 19.1 0.72", "65 (4 O) 1.90 2.07 30.9 31.6 31.3 32.7 0.30", "66 (4 O) 1.90 2.05 -21.7 -22.0 -22.6 -22.2 0.54", "67 (4 O) 1.93 1.99 30.0 30.5 30.1 31.2 0.12", "68 (4 O) 1.88 2.39 55.0 55.9 55.3 57.8 0.30", "69 (4 O) 1.90 2.06 21.6 22.1 22.3 22.2 0.80", "70 (4 O) 1.88 2.32 33.9 34.6 34.3 35.6 0.47", "71 (4 O) 1.94 1.97 15.9 16.2 16.2 17.5 0.95"], "mean_size_of_C_Q_MHz": {"all": {"r²SCAN": 24.8, "LAK": 25.2, "HSE06": 25.3, "semicore r²SCAN": 25.7}, "the 33 with 4 O": {"r²SCAN": 24.4, "LAK": 24.8, "HSE06": 24.9, "semicore r²SCAN": 25.3}}}, "¹⁷O": {"columns": "the atom (and its neighbours), its shortest and longest bonds in Å, C_Q in MHz in r²SCAN, LAK, HSE06 and semicore r²SCAN, and η in r²SCAN", "rows": ["72 (In2Zn2) 1.97 2.16 -3.02 -2.74 -3.26 -3.01 0.96", "73 (InGaZn) 1.82 2.02 5.46 5.02 5.72 5.46 0.69", "74 (Ga2) 1.79 1.80 4.47 4.12 4.67 4.49 0.93", "75 (In2Zn2) 2.06 2.33 -2.21 -2.00 -2.37 -2.21 0.71", "76 (InGaZn) 1.85 2.10 5.39 4.93 5.64 5.39 0.35", "77 (InGaZn) 1.82 2.06 5.00 4.57 5.23 4.99 0.44", "78 (GaZn3) 1.82 2.07 -2.51 -2.31 -2.69 -2.54 0.25", "79 (In2Zn) 1.93 2.07 3.67 3.33 3.88 3.67 0.29", "80 (InGaZn) 1.85 2.26 4.51 4.25 4.69 4.52 0.09", "81 (In3) 2.05 2.07 4.92 4.51 5.22 4.91 0.51", "82 (In2GaZn) 1.88 2.22 -2.05 -1.91 -2.19 -2.06 0.56", "83 (Ga2Zn) 1.85 2.06 4.39 4.11 4.50 4.39 0.72", "84 (InGa2) 1.87 2.11 6.38 5.98 6.60 6.39 0.04", "85 (InZn3) 1.87 2.16 2.07 1.87 2.22 2.07 0.60", "86 (InGaZn) 1.82 2.12 5.38 4.91 5.61 5.38 0.40", "87 (InGaZn) 1.86 2.07 3.25 3.01 3.38 3.27 0.84", "88 (GaZn3) 1.86 2.00 1.64 1.57 1.68 1.65 0.76", "89 (In2Ga) 1.81 2.13 4.36 3.99 4.60 4.37 0.68", "90 (Ga2Zn) 1.87 1.94 5.00 4.65 5.15 5.00 0.17", "91 (In2Ga) 1.86 2.11 4.52 4.17 4.77 4.52 0.26", "92 (In2Zn2) 1.95 2.45 -2.55 -2.42 -2.62 -2.54 0.78", "93 (Ga2Zn2) 1.91 2.05 -1.12 -1.11 -1.20 -1.14 0.88", "94 (In2Zn2) 1.99 2.32 1.77 1.61 1.85 1.74 0.21", "95 (InGa2) 1.84 2.11 5.92 5.52 6.14 5.92 0.36", "96 (InGaZn2) 1.85 2.23 -3.14 -3.00 -3.29 -3.15 0.66", "97 (InGaZn) 1.80 2.12 5.18 4.89 5.34 5.18 0.43", "98 (InGaZn) 1.82 2.10 4.42 4.13 4.59 4.43 0.20", "99 (In2GaZn) 1.90 2.25 -2.05 -2.01 -2.11 -2.05 0.31", "100 (In3) 2.02 2.15 4.51 4.19 4.72 4.50 0.45", "101 (InGaZn2) 1.86 2.14 -3.99 -3.76 -4.18 -4.00 0.56", "102 (GaZn2) 1.84 1.97 5.02 4.72 5.18 5.02 0.39", "103 (InZn3) 2.01 2.13 -1.85 -1.78 -1.98 -1.85 0.84", "104 (GaZn3) 1.87 2.06 -2.89 -2.82 -2.99 -2.90 0.55", "105 (In3Ga) 1.92 2.20 -2.52 -2.42 -2.60 -2.51 0.77", "106 (InGaZn) 1.85 2.10 5.27 4.98 5.46 5.25 0.70", "107 (Ga2Zn) 1.84 1.95 4.67 4.32 4.87 4.68 0.42", "108 (GaZn3) 1.88 2.08 -2.96 -2.79 -3.11 -2.97 0.72", "109 (InZn3) 1.88 2.27 2.48 2.42 2.57 2.46 0.53", "110 (In2GaZn) 1.86 2.44 2.68 2.48 2.78 2.68 0.93", "111 (InGaZn2) 1.87 2.18 -3.05 -2.93 -3.13 -3.05 0.57", "112 (InZn2) 1.91 2.06 5.11 4.81 5.32 5.11 0.17", "113 (GaZn3) 1.87 2.14 -2.21 -2.12 -2.34 -2.24 0.64", "114 (InGaZn) 1.85 2.08 3.98 3.60 4.14 3.98 0.52", "115 (InGaZn2) 1.86 2.32 -2.14 -2.01 -2.25 -2.15 0.89", "116 (In2Zn2) 1.91 2.24 -1.94 -1.82 -1.93 -1.92 0.48", "117 (InZn3) 1.90 2.58 1.77 1.57 1.91 1.77 0.17", "118 (InZn3) 1.96 2.28 2.56 2.49 2.61 2.54 0.86", "119 (InGaZn2) 1.86 2.39 2.70 2.57 2.73 2.69 0.40", "120 (InGaZn2) 1.79 2.39 3.14 2.91 3.24 3.16 0.64", "121 (GaZn2) 1.82 1.89 3.87 3.52 4.02 3.88 0.63", "122 (In2Ga) 1.85 2.11 5.29 4.84 5.55 5.27 0.41", "123 (In2Zn2) 1.90 2.20 -1.83 -1.79 -1.80 -1.81 0.56", "124 (InGaZn) 1.82 2.11 4.75 4.32 5.00 4.76 0.06", "125 (InZn2) 1.94 2.09 4.34 4.04 4.52 4.33 0.90", "126 (GaZn2) 1.81 1.94 4.83 4.43 5.01 4.83 0.43", "127 (Zn4) 1.92 2.02 -2.11 -2.02 -2.12 -2.09 0.74", "128 (GaZn2) 1.82 1.94 5.44 5.03 5.67 5.45 0.51", "129 (In3Ga) 1.89 2.39 2.12 2.02 2.20 2.12 0.43", "130 (Zn4) 1.94 2.06 2.92 2.83 2.98 2.90 0.78", "131 (InZn3) 1.96 2.27 -1.82 -1.64 -2.05 -1.81 0.66", "132 (In2GaZn) 1.96 2.18 3.22 3.10 3.30 3.22 0.12", "133 (Ga2Zn) 1.84 2.01 5.37 4.99 5.59 5.40 0.48", "134 (InGa2) 1.85 2.24 4.36 4.15 4.53 4.36 0.72", "135 (GaZn2) 1.82 1.89 5.65 5.22 5.86 5.66 0.67", "136 (InGaZn) 1.82 2.26 5.50 5.11 5.71 5.51 0.51", "137 (InZn3) 1.96 2.22 2.52 2.35 2.65 2.52 0.82", "138 (Zn3) 1.83 1.91 4.06 3.79 4.19 4.05 0.40", "139 (GaZn3) 1.83 2.05 -1.89 -1.80 -1.98 -1.90 0.47", "140 (InZn3) 1.93 2.13 2.07 1.90 2.19 2.07 0.47", "141 (GaZn2) 1.80 1.93 -4.45 -4.21 -4.63 -4.46 0.74", "142 (In3Zn) 1.95 2.29 1.97 1.85 2.02 1.95 0.20", "143 (GaZn3) 1.88 2.14 -3.16 -3.04 -3.29 -3.17 0.66", "144 (In2Zn) 1.87 2.15 3.99 3.74 4.10 3.98 0.50", "145 (GaZn2) 1.82 1.93 5.19 4.79 5.35 5.19 0.28", "146 (InGaZn) 1.80 2.25 4.85 4.42 5.11 4.86 0.81", "147 (In4) 2.07 2.47 -4.05 -3.79 -4.24 -4.03 0.64", "148 (GaZn3) 1.85 2.34 3.23 2.99 3.36 3.22 0.51", "149 (InZn3) 1.93 2.14 3.22 3.07 3.29 3.21 0.62", "150 (InGa2Zn) 1.86 2.33 3.14 2.94 3.21 3.14 0.64", "151 (In3Zn) 1.91 2.30 -2.46 -2.36 -2.53 -2.45 0.23", "152 (Ga2Zn) 1.85 1.90 5.37 5.02 5.55 5.38 0.85", "153 (In2Ga2) 1.91 2.42 2.96 2.83 3.05 2.97 0.92", "154 (InGaZn) 1.81 2.15 4.44 4.15 4.62 4.42 0.49", "155 (In2GaZn) 1.91 2.17 -1.02 -0.92 -1.11 -1.03 0.53", "156 (In2Zn2) 1.90 2.34 2.54 2.20 2.75 2.54 0.49", "157 (In2Zn2) 1.96 2.54 1.98 1.90 2.01 1.97 0.45", "158 (InGaZn2) 1.87 2.30 -3.17 -3.09 -3.32 -3.19 0.73", "159 (In2Ga) 1.84 2.13 5.12 4.66 5.43 5.12 0.19", "160 (In2Zn2) 1.97 2.17 -1.54 -1.53 -1.65 -1.55 0.91", "161 (Ga2Zn2) 1.96 2.07 3.40 3.17 3.49 3.40 0.34"], "mean_size_of_C_Q_MHz": {"all": {"r²SCAN": 3.54, "LAK": 3.31, "HSE06": 3.69, "semicore r²SCAN": 3.54}, "the 40 with 3 metals": {"r²SCAN": 4.83, "LAK": 4.48, "HSE06": 5.03, "semicore r²SCAN": 4.83}, "the 49 with 4 metals": {"r²SCAN": 2.48, "LAK": 2.34, "HSE06": 2.58, "semicore r²SCAN": 2.47}}}, "run_times": ["r²SCAN ground state, with core levels and field gradients, in VASP (162 atoms): 710 s on 16 vCPUs (AMD EPYC).", "LAK ground state, with core levels and field gradients, in VASP (162 atoms): 796 s on 16 vCPUs (AMD EPYC).", "HSE06 ground state, with core levels and field gradients, in VASP (162 atoms): 3,579 s on 16 vCPUs (AMD EPYC).", "semicore r²SCAN ground state, with core levels and field gradients, in VASP (162 atoms): 1,902 s on 16 vCPUs (AMD EPYC)."]}